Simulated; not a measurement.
{"formula": "BaBiAs", "space_group": "C2/m", "property": "Bader charges", "method": {"name": "r²SCAN+rVV10, with Bader's analysis of the density", "program": "our DFT code", "known_error": "In our tests on over 100 crystals, our DFT code's and VASP's mean charges of an element differed by 0.01 e in the median, and by about 0.3 e at most, in perchlorates, where our DFT code's match a calculation with all the electrons."}, "notes": ["A Bader charge is not an oxidation state: in a salt it's usually smaller, and in an alloy it also counts how the atoms share the space.", "Our own script averages the atoms' charges, and gives any maximum of the density on a bond between two like atoms of a non-metal or metalloid to those atoms.", "Electrons between the atoms, as in an electride, count as an atom's unless the density has a maximum there.", "The values leave out spin–orbit coupling."], "caution": "The crystal's structure or ground state is in some doubt; see the notes after the results.", "structure": {"cell": {"a": 11.257, "b": 4.658, "c": 8.16, "beta": 98.08}, "sites": [["Ba", "4i", 0.106, 0, 0.3214], ["Bi", "4i", 0.3454, 0, 0.038], ["As", "4i", 0.4048, 0, 0.3791]], "relaxed_in": "r²SCAN+rVV10", "starting_structure": "a calculated one from the Alexandria database"}, "values": {"mean_charges_e": {"Ba": 1.31, "Bi": -0.25, "As": -1.05}, "mean_basin_volumes_Å3": {"Ba": 29.8, "Bi": 40.5, "As": 35.6}}, "ground_state": {"method": "r²SCAN+rVV10", "program": "our DFT code", "energy_above_hull_meV_per_atom": 87, "magnetic_order": "none"}, "notes_on_the_results": {"notes": ["The remaining notes are on the crystal's structure and ground state.", "Another structure of this formula, one built by analogy with a form of BaSbAs, in space group P2_1/m, lies 85 meV per atom below the crystal."]}, "run_times": {"this_property": ["Our DFT code, r²SCAN+rVV10 single point with Bader charges (6 atoms, 450 k-points): 14 s on 16 vCPUs (Intel Xeon)."]}}